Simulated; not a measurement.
{"formula": "Ca3GeO", "space_group": "Pnma", "property": "Seebeck coefficient against doping and temperature", "of": {"carriers": "electrons"}, "method": {"name": "Boltzmann equation at a constant relaxation time, on HSE06's bands with spin–orbit coupling, as our own script fitted them to its levels and r²SCAN's", "program": "The DFT code and BoltzTraP2 26.3.1", "known_error": "In our tests on 16 doped crystals with gaps under 1 eV in r²SCAN, it missed 66 measured coefficients by 20 μV/K in the median, and nine in ten by under 70. Our checks add no k-points between the lines that a note describes, so a value can occasionally be off by several times what they show, above all where many bands cross near an edge, as in a supercell."}, "notes": ["Each mass is that of one parabolic band with as many electrons and the same conductivity or Seebeck coefficient. Those are of the electrons alone, and count the undoped crystal's own among them.", "The values without an axis are for grains of all orientations side by side.", "While one sign of carrier conducts, the coefficient depends on how the relaxation time changes with energy, and not on its length. The second set of values has scattering in proportion to the density of states, which in doped crystals missed measurements by more, nearly always falling short, and sometimes had the wrong sign.", "The highest power factor is sought among the dopings of 10¹⁷ to 10²¹ per cm³ that give the coefficient the carriers' own sign, and leave the Fermi level within 0.5 eV of the gap.", "Doping only moves the Fermi level in the static crystal's bands, which is crude at 10²¹ per cm³. Phonon drag and polarons are left out, and whether the crystal can be so doped or so heated isn't calculated."], "caution": "Some of these results are doubtful; see the notes after them.", "structure": {"cell": {"a": 6.649, "b": 9.413, "c": 6.669}, "sites": [["Ca", "4c", 0.002, 0.25, 0.0384], ["Ca", "8d", 0.2353, 0.0195, 0.7353], ["Ge", "4c", 0.4934, 0.25, -0.0011], ["O", "4a", 0, 0, 0]], "relaxed_in": "r²SCAN", "starting_structure": "a measured one from the Crystallography Open Database"}, "values": {"net_doping_per_cm3": [1e+18, 1e+19, 1e+20, 1e+21], "seebeck_coefficient_microvolt_per_K": {"300 K": [-369, -184, -61, null], "600 K": [-468, -276, -116, null], "900 K": [-297, -333, -163, null]}, "seebeck_coefficient_with_scattering_by_density_of_states_microvolt_per_K": {"300 K": [-308, null, -24, null], "600 K": [-400, -209, -57, null], "900 K": [-252, -260, -92, null]}, "seebeck_coefficient_by_axis_microvolt_per_K": {"a": {"300 K": [-373, -186, -62, null], "600 K": [-470, -278, -116, null], "900 K": [-302, -335, -164, null]}, "b": {"300 K": [null, null, -61, null], "600 K": [null, null, -114, null], "900 K": [null, -330, -160, null]}, "c": {"300 K": [-373, -186, -62, null], "600 K": [-470, -279, -117, null], "900 K": [-298, -335, -164, null]}}, "conductivity_over_relaxation_time_1e18_per_ohm_m_s": {"300 K": [null, null, 10, null], "600 K": [0.12, 1.1, 9.4, null], "900 K": [0.16, 0.99, 8.5, null]}, "conductivity_over_relaxation_time_by_axis_1e18_per_ohm_m_s": {"a": {"300 K": [0.14, 1.4, 10, null], "600 K": [0.12, 1.2, 9.5, null], "900 K": [0.16, 0.99, 8.6, null]}, "b": {"300 K": [null, null, 10, null], "600 K": [null, null, 9.3, null], "900 K": [null, 0.99, 8.4, null]}, "c": {"300 K": [0.14, 1.3, 10, null], "600 K": [0.12, 1.1, 9.3, null], "900 K": [0.15, 0.97, 8.5, null]}}, "undoped_seebeck_coefficient_microvolt_per_K": {"300 K": null, "600 K": null, "900 K": 23}, "undoped_seebeck_coefficient_with_scattering_by_density_of_states_microvolt_per_K": {"300 K": null, "600 K": null, "900 K": null}, "undoped_seebeck_coefficient_by_axis_microvolt_per_K": {"a": {"300 K": null, "600 K": null, "900 K": 16}, "b": {"300 K": null, "600 K": null, "900 K": null}, "c": {"300 K": null, "600 K": null, "900 K": 23}}, "undoped_conductivity_over_relaxation_time_1e18_per_ohm_m_s": {"300 K": null, "600 K": 0.0076, "900 K": 0.12}, "undoped_conductivity_over_relaxation_time_by_axis_1e18_per_ohm_m_s": {"a": {"300 K": 4.5e-06, "600 K": 0.0075, "900 K": 0.12}, "b": {"300 K": null, "600 K": null, "900 K": 0.12}, "c": {"300 K": 4.5e-06, "600 K": 0.0075, "900 K": 0.12}}, "undoped_carriers_of_each_sign_per_cm3": {"300 K": 16000000000000.0, "600 K": 3.2e+16, "900 K": 5.9e+17}, "fermi_level_above_the_conduction_band_bottom_eV": {"300 K": [-0.04, 0.03, 0.17, null], "600 K": [-0.15, -0.03, 0.15, null], "900 K": [-0.27, -0.1, 0.11, null]}, "conductivity_mass_in_electron_masses": {"300 K": [null, null, 0.28, null], "600 K": [0.24, 0.25, 0.3, null], "900 K": [0.28, 0.29, 0.33, null]}, "seebeck_mass_in_electron_masses": {"300 K": [0.38, 0.39, 0.45, null], "600 K": [0.42, 0.42, 0.46, null], "900 K": [0.45, 0.46, 0.49, null]}, "highest_power_factor_over_relaxation_time_1e10_W_per_m_K2_s": {"300 K": null, "600 K": 13, "900 K": 23}, "doping_at_that_power_factor_per_cm3": {"300 K": null, "600 K": 7e+19, "900 K": 1e+20}, "seebeck_coefficient_at_that_power_factor_microvolt_per_K": {"300 K": null, "600 K": -140, "900 K": -139}, "gap_of_these_bands_eV": 0.65}, "ground_state": {"method": "r²SCAN", "program": "dft", "energy_above_hull_meV_per_atom": 0, "magnetic_order": "none"}, "notes_on_the_results": {"notes": ["The bands are r²SCAN's, corrected by a fit to HSE06's own levels at 35 k-points. Near the edges the fit misses a point that is left out of it by about 3 meV, on average.", "The bands have a gap of 0.65 eV, against a gap of 0.38 eV in r²SCAN with spin–orbit coupling. HSE06 was made self-consistent on a thin k-mesh, which can widen a narrow gap by about 0.05 eV.", "Within 0.3 eV of their bottom, the conduction bands have minima at Γ (one valley, shared by 2 bands).", "The sums count the calculated bands' states within 1.2 eV of the band edges, with BoltzTraP2's limit on the Fermi function's argument (fd._FD_XMAX) set to 60. For the second set, our script finds the mean squared velocity at each energy in bins of 0.005 meV, on up to eight randomly shifted k-meshes.", "BoltzTraP2 interpolated the bands from 659 k-points that symmetry leaves distinct, and misses further points near the edges by about 1 meV. The crystal's lattice planes lie up to 9.4 Å apart, so each k-point near a band edge was put on a line of 12 across the zone, at right angles to those planes. As a check, the sums were repeated with lines of half as many, and with a Fourier series that is smoother from one line to the next, each time with other random shifts. That changes the given tables of Seebeck coefficients and conductivities by 5% or less, with a coefficient's size taken as at least 86 μV/K and at most 500. Any that it changes by over 5%, or doesn't give, is null, as is an axis's coefficient wherever its conductivity is. So is any mass or power factor that rests on one, or itself changes by over 10%, or whose best doping isn't settled.", "The undoped crystal's own electrons and holes change the coefficient by 10 μV/K or more up to 10¹⁸ per cm³ at 900 K, and the second set's often at heavier doping and lower temperature too. Those values hang on the gap, and on giving electrons and holes the same relaxation time.", "The undoped values hang on the gap, and the coefficient above all on the assumption that electrons and holes have the same relaxation time. At 300 and 600 K they hold only for a perfect crystal, since a real one's defects can outnumber so few carriers.", "A Seebeck coefficient is also null where the Fermi level would lie over 0.5 eV beyond the gap, which wasn't calculated.", "The remaining notes are on the crystal's structure and ground state.", "In r²SCAN, a gap as narrow as this crystal's is often half the real one, or less."]}, "run_times": {"this_property": ["r²SCAN+SOC single point with band energies, 12 runs (20 atoms, 54 k-points): from 22 s (bands at 5 k-points) to 6.5 min (bands at 67 k-points) on 16 vCPUs, summing to 27 min.", "Gaussian-process model of a hybrid's correction to the bands, 3 runs: 1 s each on 4 vCPUs (Intel Xeon), summing to 3 s.", "HSE06+SOC single point with band energies, 3 runs (20 atoms, 8 k-points, light settings): from 2.2 min (bands at 9 k-points) to 2.9 min (bands at 12 k-points) on 32 vCPUs (AMD EPYC), summing to 7.6 min.", "BoltzTraP2, band interpolation and Boltzmann transport, 3 runs (20 atoms, 12 bands): from 13 s to 22 s (both of those: 659 irreducible k-points) on 4 vCPUs (AMD EPYC), summing to 52 s.", "BoltzTraP2, band interpolation and search for valleys (20 atoms, 12 bands, 194 irreducible k-points): 7 s on 4 vCPUs (AMD EPYC).", "Together these used 11 vCPU-hours."]}}